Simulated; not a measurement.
{"formula": "LaCuMgTe3", "space_group": "P2_1/m", "property": "large polarons", "method": {"name": "r²SCAN+rVV10, by Fröhlich's model and Feynman's solution of it, from the band masses, the Born charges and the vibrations at Γ, with the response to a field in r²SCAN", "program": "dft", "known_error": "In our tests on six simple semiconductors and halides, the electrons' coupling lay within 20% of the value that follows from measurements in five (listed by Devreese, arXiv:cond-mat/0004497) and was half of it in CuCl (whose measured phonon we took from memory), and holes, edges of d or f bands and compounds of Pb, Bi or Po weren't tested."}, "notes": ["Spin–orbit coupling is left out. Where an edge is made of the levels of Te, other than s levels, it can change that carrier's mass severalfold, and the other values change with the mass.", "Masses are in electron masses, at the polar phonons' energy from each band edge, and α is the Fröhlich coupling. The model leaves out short-range forces, which can trap a carrier whatever its α.", "Here k is in the reciprocal vectors of the cell that is given.", "The remaining notes are on the crystal's structure and ground state.", "r²SCAN+rVV10 puts Cu's and Ag's filled d levels too high, so such a compound's gap is typically 0.6 to 1.1 eV too narrow, and can close.", "With spin–orbit coupling a gap in r²SCAN+rVV10 is usually too narrow, so it needn't be nearer the real one than the gap without."], "caution": "Some of these results are doubtful; see the notes after them.", "structure": {"cell": {"a": 8.638, "b": 4.252, "c": 9.331, "beta": 102.18}, "sites": [["La", "2e", 0.1776, 0.25, 0.2485], ["Cu", "2e", 0.0659, 0.25, 0.569], ["Mg", "2e", 0.6574, 0.25, 0.1527], ["Te", "2e", 0.1039, 0.25, 0.8621], ["Te", "2e", 0.5749, 0.25, 0.8388], ["Te", "2e", 0.7589, 0.25, 0.4748]], "relaxed_in": "r²SCAN+rVV10", "starting_structure": "a calculated one from the Alexandria database"}, "values": {"electron_frohlich_coupling": 0.888, "electron_polaron_binding_meV": 20, "electron_polaron_mass_m_e": 0.49, "hole_frohlich_coupling": 1.22, "hole_polaron_binding_meV": 27, "hole_polaron_mass_m_e": 0.8, "mean_longitudinal_polar_phonon_meV": 22}, "ground_state": {"method": "r²SCAN+rVV10", "program": "dft", "energy_above_hull_meV_per_atom": 29, "magnetic_order": "none"}, "notes_on_the_results": {"notes": ["ε∞ is 9.38 and ε₀ is 18.6, and 1/ε∞ − 1/ε₀, as a mean over directions, is 0.0528. The longitudinal polar modes that screen most lie between 14 and 30 meV.", "Electrons, at the zone-boundary point k = (0, 0, 0.5): the conductivity mass is 0.41, and α uses ⟨√m⟩² = 0.45. Summed over the polar modes, α is 0.89, and with a mean phonon of 22 meV the length √(ħ/2mω) is 19.6 Å. The polaron is bound by 19.8 meV, and its mass is 0.49. With the band's anisotropy, the coupling is taken to add to the polaron's mass as α = 1.00 would in a round band. By direction and band, the masses run from about 0.27 to 1.1 or more, so one mass stands for them only roughly.", "Holes, at Γ: the conductivity mass is 0.58, and α uses ⟨√m⟩² = 0.83. Summed over the polar modes, α is 1.22, and with a mean phonon of 22 meV the length √(ħ/2mω) is 14.5 Å. The polaron is bound by 27.2 meV, and its mass is 0.80. With the band's anisotropy, the coupling is taken to add to the polaron's mass as α = 1.74 would in a round band. By direction and band, the masses run from about 0.23 to 3.3 or more, so one mass stands for them only roughly.", "With so narrow a calculated gap, ε∞ and a light band's mass can be far off, and the polarons' values with them."]}, "run_times": {"this_property": ["r²SCAN+rVV10 finite-difference Γ-point phonons with their ground state (12 atoms, 120 k-points): 4.3 min on 16 vCPUs (Intel Xeon).", "r²SCAN DFPT permittivity and Born charges with their ground state (12 atoms, 120 k-points, further k-points of its own for the field's response): 2.9 min on 16 vCPUs (Intel Xeon).", "r²SCAN+rVV10 single point with band energies, 2 runs (12 atoms, 72 k-points, bands at 105 k-points): 20 to 28 s each on 16 vCPUs (Intel Xeon).", "Together these used 2.1 vCPU-hours."]}}